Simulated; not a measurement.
{"film": "amorphous In–Ga–Zn oxide (In:Ga:Zn = 10:1:1)", "defect": "an oxygen vacancy", "method": "Plane-wave PAW DFT in VASP 6.6.1, with the potentials In_d, Ga_d_GW, Zn, O and H, at 450 eV, in a periodic amorphous cell of about 72 metal atoms, made self-consistent at the one k-point (¼, ¼, ¼). Each run begins with a rough one in PBEsol, which in a charged cell gives a BRMIX warning, as it starts from neutral atoms. Every run is a single point at a structure that r²SCAN relaxed in our DFT code, in a cell that a learned potential had quenched. A defect's structure is a minimum from a search about one site. It needn't be the lowest there, nor its charge the stable one. The cell has one defect for about 100 O, and a uniform background cancels any charge. Its O are matched to the perfect film's by the least movement, which also names any vacant site, and a distance from the defect is from the nearest of that site and its H. r²SCAN and LAK are meta-GGAs, and HSE06 is a screened hybrid. A quadrupole coupling, as NMR sees it, is C_Q = eQV_zz/h, where V_zz is the largest principal value in size of the electric field gradient at the nucleus, with the atoms at rest and no spin. η is that tensor's asymmetry, from 0 to 1, and near 1 the sign of C_Q means little. Q is 2.85783 for ²H, −25.58 for ¹⁷O, 772 for ¹¹⁵In, 107 for ⁷¹Ga and 122 for ⁶⁷Zn, in mb (Pyykkö, Mol. Phys. 116, 1328, 2018), the last good to 8%. The cores are frozen, so their polarisation is left out. The atoms described are any H, any hydroxyl's O, the nearest metal to any H on metal and, where electrons are trapped, the nearby metal or pair of metals whose spheres gain most s electrons in r²SCAN. Beside an H, those must also match the metals that hold the electrons in our DFT code. If that leaves no O or no metal, the most changed one is added, which is that within 4 Å whose 1s level the defect moves most, up or down. In, Ga and Zn count as bonded to O within 2.65, 2.35 and 2.5 Å, and to H within 2.45, 2.2 and 2.25, and H to O within 1.3.", "film's_making": "The film is modelled by 7 cubic, periodic and stoichiometric cells of 177 atoms, with no surface and no hydrogen of their own. A learned potential cooled each from a melt, at 30 K/ps from 1,900 to 700 K, at no pressure. Most compositions were cooled more slowly, but those like this one then tend to crystallise. 1 more of this film's cells was dropped for beginning to crystallise. r²SCAN relaxed the cells to zero pressure, though a cube keeps a shear stress of about 1 GPa, and aged them: it put a vacancy (neutral, and +2) or a proton at each O, or a hydride beside each metal atom, relaxed, undid that and relaxed again, and kept any form that was over 0.04 eV lower with no O–O or metal–metal bond. A wider search can still find lower ones. A sputtered or ALD film isn't made so, and its structure may differ.", "known_errors": "Against PySCF's r²SCAN with all electrons in 11 small molecules, the gradients at In, Ga and Zn were on average 10 to 12% too small with the usual potentials, and 2 to 4% with semicore ones, which free the next s and p shells. With either they were about 4% too small at O, and 3% too large at H. In four cells of amorphous InGaZnO₄, semicore potentials raised In's by 10%, Ga's by 9% and Zn's by 4%. No value here is corrected for that. In five defects' cells with the usual potentials, a cutoff of 600 eV or four k-points moved an element's in r²SCAN by under 1% on average. No larger cell was tried, and no second code has repeated a film.", "lab_check": "Against seven measured couplings of Zn, Ga and O in crystalline oxides and hydroxides, r²SCAN's median miss was 20%, which misses our bar of 15%, LAK's 20% and HSE06's 18%. r²SCAN's were 20 to 26% too small at three Ga, 43% at the one Zn, and up to 17% too large at three O. With semicore potentials, which we tried afterwards, its median miss was 18%. We found none at In or H, or in a film.", "series": "Quadrupole couplings: oxygen vacancies in amorphous In–Ga–Zn oxide (In:Ga:Zn = 10:1:1)", "cell": {"name": "cell 6, site 79", "atoms_with_no_defect": "In60 Ga6 Zn6 O105", "side_Å": 13.31, "film's_density_g/cm³": 6.57}, "charge": "0", "metals_about_the_vacant_site_in_the_perfect_film": "In4", "atoms_within_4_Å_of_the_defect_or_described_below,_by_their_numbers_in_this_cell,_xyz_in_Å": "the vacant site: 0.00 0.00 0.00; In 1: -0.51 -0.83 -1.54; In 26: 1.96 0.44 0.05; O 143: -0.69 1.60 1.68; In 21: -1.01 2.19 -0.28; In 46: -0.44 -0.33 2.64; O 173: 1.64 -0.37 2.18; O 112: 1.09 2.46 -0.78; O 155: -2.50 -1.40 -0.86; O 125: 2.50 -2.03 -0.47; O 95: -1.41 1.89 -2.37; O 93: -0.01 -3.43 0.31; O 167: -2.62 -0.45 2.22; O 89: 2.76 2.06 1.28; O 172: -0.51 -2.88 -2.24; O 86: -0.63 -0.62 -3.72; O 136: 3.63 0.20 -1.25; O 154: 1.67 1.08 -3.39; In 47: -3.89 -0.41 0.52; O 166: -3.65 1.51 -0.16", "about_this_form": ["In r²SCAN this form's highest filled level lies 0.3 to 0.7 eV under the conduction edge. ", "The perfect film here is a lower form of the cell, to which the search for this defect led."], "nuclei": [{"nucleus": "¹⁷O of atom 143", "is": "the most changed O within 4 Å", "neighbours_(and_how_many_O_each_metal_has)": "In at 2.07 Å (4 O), In at 2.14 Å (5 O), In at 2.17 Å (5 O)", "from_the_defect_Å": 2.42, "in_the_perfect_film": "In at 2.07 Å (5 O), In at 2.07 Å (5 O), In at 2.15 Å (6 O)", "moved_from_there_Å": 0.28, "in_the_perfect_film_in_r²SCAN": {"C_Q_MHz": 4.62, "η": 0.5}, "C_Q_MHz": {"r²SCAN": 5.97, "LAK": 5.55, "HSE06": 6.26}, "η": {"r²SCAN": 0.6, "LAK": 0.61, "HSE06": 0.59}}, {"nucleus": "¹¹⁵In of atom 1", "is": "a metal with a share of the trapped electrons", "neighbours": "O at 2.16, 2.18 and 2.19 Å; nearest metal In at 3.20 Å", "from_the_defect_Å": 1.82, "in_the_perfect_film": "O at 2.09, 2.11, 2.14, 2.15 and 2.29 Å; nearest metal In at 3.25 Å", "moved_from_there_Å": 0.43, "s_electrons_gained_in_r²SCAN": 0.17, "in_the_perfect_film_in_r²SCAN": {"C_Q_MHz": 197, "η": 0.86}, "C_Q_MHz": {"r²SCAN": -308, "LAK": -322, "HSE06": -328}, "η": {"r²SCAN": 0.5, "LAK": 0.47, "HSE06": 0.49}}, {"nucleus": "¹¹⁵In of atom 26", "is": "a metal with a share of the trapped electrons", "neighbours": "O at 2.13, 2.19, 2.30, 2.35 and 2.58 Å; nearest metal In at 3.20 Å", "from_the_defect_Å": 2.01, "in_the_perfect_film": "O at 2.11, 2.15, 2.19, 2.25, 2.37 and 2.49 Å; nearest metal Ga at 3.28 Å", "moved_from_there_Å": 0.18, "s_electrons_gained_in_r²SCAN": 0.05, "in_the_perfect_film_in_r²SCAN": {"C_Q_MHz": 221, "η": 0.7}, "C_Q_MHz": {"r²SCAN": 142, "LAK": 143, "HSE06": 151}, "η": {"r²SCAN": 0.46, "LAK": 0.34, "HSE06": 0.44}}], "other_atoms_within_4_Å": {"columns": "the atom (and its neighbours), its distance from the defect in Å, C_Q in MHz in the perfect film in r²SCAN, the same here in r²SCAN, LAK and HSE06, and η here in r²SCAN", "rows": ["In 21 (4 O, was 5 O) 2.43 -209 -256 -253 -273 0.45", "In 46 (5 O, was 6 O) 2.69 217 222 218 236 0.37", "O 173 (In4) 2.75 2.93 3.71 3.52 3.82 0.50", "O 112 (In4) 2.80 -2.95 -2.36 -2.26 -2.52 0.89", "O 155 (In4) 2.99 -1.61 1.74 1.57 1.89 0.72", "O 125 (In3Ga) 3.26 2.03 -2.31 -2.18 -2.43 0.47", "O 95 (In2Zn2, was In3Zn) 3.34 1.54 -2.59 -2.46 -2.78 0.17", "O 93 (In3) 3.44 4.43 3.84 3.49 4.12 0.37", "O 167 (In3Zn) 3.46 4.83 4.76 4.51 4.99 0.12", "O 89 (In3) 3.67 4.16 4.11 3.81 4.35 0.18", "O 172 (In4) 3.68 2.15 1.54 1.46 1.57 0.56", "O 86 (In4) 3.82 0.63 1.12 1.02 1.22 0.88", "O 136 (In2Ga) 3.85 5.14 5.55 5.19 5.80 0.21", "O 154 (In3) 3.93 3.05 3.23 2.92 3.46 0.60", "In 47 (5 O) 3.94 -128 -136 -134 -142 0.63", "O 166 (In2Zn) 3.95 3.18 2.90 2.64 3.14 0.33"]}, "run_times": ["r²SCAN ground state, with core levels and field gradients, in VASP, 2 runs (176 to 177 atoms): 452 to 460 s each on 16 vCPUs (AMD EPYC).", "LAK ground state, with core levels and field gradients, in VASP (176 atoms): 1,058 s on 16 vCPUs (AMD EPYC).", "HSE06 ground state, with core levels and field gradients, in VASP (176 atoms): 2,495 s on 16 vCPUs (AMD EPYC)."]}